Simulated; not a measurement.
{"formula": "Rb2NpIr3O12", "space_group": "R-3m", "property": "Bader charges", "method": {"name": "r²SCAN, with Bader's analysis of the density", "program": "our DFT code", "known_error": "In our tests on over 100 crystals, our DFT code's and VASP's mean charges of an element differed by 0.01 e in the median, and by about 0.3 e at most, in perchlorates, where our DFT code's match a calculation with all the electrons."}, "notes": ["Sites are numbered by element in the order of the structure's list, and are given only where an element's atoms differ by 0.05 e or more.", "A Bader charge is not an oxidation state: in a salt it's usually smaller, and in an alloy it also counts how the atoms share the space.", "Our own script averages the atoms' charges, and gives any maximum of the density on a bond between two like atoms of a non-metal or metalloid to those atoms.", "Electrons between the atoms, as in an electride, count as an atom's unless the density has a maximum there.", "The values leave out spin–orbit coupling.", "The remaining notes are on the crystal's structure and ground state.", "A partly filled 5f shell has several states in r²SCAN, and a calculation can end in one that is up to 0.1 eV per atom above the lowest, with another gap and another ranking of the magnetic orders.", "The ground state's moments on neptunium are the spins alone, without the orbital moments that spin–orbit coupling brings. The real moments on neptunium, and their order, may be quite different, or they may vanish.", "r²SCAN puts the filled 5f levels of neptunium too high and the empty ones too low, which can close a gap, and then makes its magnetic order unreliable.", "Without a U, r²SCAN can turn an insulating oxide or halide with moments into a metal.", "The magnetic orders were compared without spin–orbit coupling, which is strong on Ir, and can change which is lowest.", "r²SCAN can give a metal moments that are too large, or that the real one lacks, and can choose the wrong order."], "caution": "The crystal's structure or ground state is in some doubt; see the notes after the results.", "structure": {"cell": {"a": 7.148, "c": 18.499}, "sites": [["Rb", "6c", 0, 0, 0.3844], ["Np", "3a", 0, 0, 0], ["Ir", "9d", 0.5, 0, 0.5], ["O", "18h", 0.1309, 0.8691, 0.182], ["O", "18h", 0.1371, 0.8629, 0.9372]], "relaxed_in": "r²SCAN", "starting_structure": "a calculated one from the Alexandria database"}, "values": {"mean_charges_e": {"Rb": 0.92, "Np": 2.82, "Ir": 2.22, "O": -0.94}, "charges_of_unlike_sites_e": {"O1": -0.88, "O2": -1.0}, "mean_basin_volumes_Å3": {"Rb": 28.7, "Np": 14.1, "Ir": 10.9, "O": 14.0}}, "ground_state": {"method": "r²SCAN", "program": "our DFT code", "energy_above_hull_meV_per_atom": 22, "magnetic_order": "ferrimagnetic", "kind_of_order_is_decided_in_this_method": false}, "notes_on_the_results": {"notes": ["The remaining notes are on the crystal's structure and ground state.", "The magnetic order is undecided, since the orders that were compared may have ended in different structures or states.", "In its magnetic order, a distortion strains the crystal by up to 0.3% and shifts atoms by up to 0.04 Å, which is averaged out in the structure that is given.", "Spin–orbit coupling takes the ground state's density of states at the Fermi level from 0.26 to 0.40 per eV per atom."]}, "run_times": {"this_property": ["Our DFT code, r²SCAN single point with Bader charges (18 atoms, 7×7×7 k-mesh, spin-polarised): 69 s on 16 vCPUs (AMD EPYC)."]}}